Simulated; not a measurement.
{"formula": "LaPd5Sn2", "space_group": "Immm", "property": "optical response and colour of a metal", "method": {"name": "r²SCAN", "program": "dft", "known_error": "In our tests on 21 metals, its reflectance near 633 nm missed the measured one by 4 percentage points in the median, but by 19 to 28 in copper, TiN and AuAl₂, and in an earlier test by 38 in VN."}, "notes": ["The spectrum is that of independent particles, without local fields or spin–orbit coupling. The free electrons' damping isn't calculated, but taken as 0.1 eV. The transitions between bands are smeared by 0.1 eV, and their lifetimes, which would smooth peaks and dips, are left out.", "A reflectance is a flat surface's at normal incidence, and the colour is that of its mirror reflection in daylight. They and ε are means over polarisations. The film is free-standing and has that mean ε, and the sunlight is AM1.5G. The sphere is far smaller than the wavelength, and a value for a range is a mean over photon energy.", "r²SCAN misplaces the f levels of La, so the transitions from or to them are unreliable.", "The lowest plasmon is taken as the first energy at which ε₁ rises through zero with an ε₂ under 2, or under 5 if that zero is sharp. The strongest peak of energy loss can lie far higher. Over 8 eV ε₁ often grazes zero, so the plasmon can be many eV wide, and another zero could have counted. Its energy hasn't been tested against measurement."], "values": {"unscreened_plasma_energy_of_free_electrons_eV": 4.11, "least_unscreened_plasma_energy_over_polarisations_eV": 3.4, "polarisation_of_plasmon_and_onset": "along a", "lowest_plasmon_eV": 11.54, "interband_onset_eV": null, "reflectance_percent": {"450 nm": 46, "550 nm": 49, "633 nm": 49, "650 nm": 50}, "permittivity_at_633_nm": {"ε1": 0.87, "ε2": 15}, "interband_ε2": {"0.5 eV": 52, "0.75 eV": 27, "1 eV": 29, "1.25 eV": 28, "1.5 eV": 20, "2 eV": 15, "3 eV": 14, "5 eV": 7.9}, "colour_CIELAB": {"L*": 75, "a*": 1, "b*": 3, "C*": 3}, "sunlight_absorbed_by_an_opaque_piece_percent": 44, "daylight_through_a_10_nm_film_percent": 30, "width_of_hyperbolic_range_eV": 0.0, "absorption_of_a_small_sphere_in_water_um2_per_um3": {"400 to 700 nm": 16, "700 to 1350 nm": 6.5}, "mean_interband_ε2_from_800_to_2500_nm": 29}, "structure": {"cell": {"a": 4.317, "b": 5.82, "c": 12.571}, "sites": [["La", "2a", 0, 0, 0], ["Pd", "2d", 0.5, 0, 0.5], ["Pd", "8l", 0, 0.2345, 0.3833], ["Sn", "4j", 0.5, 0, 0.2859]], "relaxed_in": "r²SCAN", "starting_structure": "a calculated one from the Alexandria database"}, "ground_state": {"method": "r²SCAN", "program": "dft", "energy_above_hull_meV_per_atom": 79, "magnetic_order": "none"}, "notes_on_the_results": {"notes": ["The free electrons' plasma energy is 4.11 eV (5.1 along a, 3.7 along b and 3.4 along c). The plasmon is given for light polarised along a, where the crystal conducts best. That polarisation's ε₁ first rises through zero at 1.73 eV, but with an ε₂ of 13 that is too damped to count as a plasmon. The lowest zero that is sharp, or has little loss, is the plasmon at 11.54 eV.", "For light polarised along a, the ε₂ of the transitions between bands is already over 1 at 0.3 eV, the lowest energy that is looked at, so no onset is given. A clear window, in which it stays under 1 just above the plasmon, is looked for only where the plasmon lies under 5 eV.", "At 633 nm, by axis, ε is 2.5 + 13i along a, 6.1 + 16i along b and −6.0 + 16i along c. Depending on the polarisation, it reflects 44% along a, 45% along b and 59% along c, a contrast of 15 points.", "The absorption of a small sphere of it in water has no strong, clear peak between 0.5 and 5 eV, but rises to 60 μm² per μm³ by 5 eV. The sphere's plasmon needs ε₁ near −3.5 and a small ε₂.", "From 3.06 eV to 5.06 eV, ε₁ is negative for one polarisation and positive for another, and that is the widest of several such stretches. But to count as hyperbolic it has to be larger in size than ε₂ in both, and no such range is 0.05 eV wide. Within that stretch it comes nearest at 4.32 eV, where ε is −0.92 + 8.4i along a, 2.0 + 9.4i along b and −2.8 + 6.9i along c."]}, "run_times": {"this_property": ["r²SCAN single point with independent-particle optics (8 atoms, 432 k-points, 149 bands, k·p interpolation between the k-points): 2.6 min on 4 vCPUs (AMD EPYC)."]}}